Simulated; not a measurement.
{"series": "Ga on As's site in different crystals", "what_changes": "the host, in order of its band gap", "about": "These values are gathered from the members' own records, and the series may have further members that aren't given here. A pair of members is compared in the methods that have both. The methods disagree on it if two put it in opposite orders, each by more than any stated margin, and it's otherwise too close to tell if one is within that margin. Signs are counted likewise. A percentage is null where the mean size is within the margin. Agreement between methods doesn't show that they're right.", "quantities": [{"quantity": "the acceptor level, at which it turns negative, in eV above the valence-band top", "methods_and_checks": ["Each member is one guest atom in a supercell at one k-point, corrected for the cell's size, and usually by a larger cell in r²SCAN, which in narrow gaps has four. With VASP its structures were searched for in PBEsol and relaxed in r²SCAN, with rVV10 where that is named. The hybrids HSE06 and DD-RSH-CAM, in our DFT code, start mainly from those and from each other's, and r²SCAN's levels are set against HSE06's band edges, so the three aren't independent. Spin–orbit coupling is left out. Where an element has several sites, members may be on different ones. A value that isn't settled is left out, and the members' own records have further doubts. On 104 measured levels r²SCAN was 14% of the gap off on average, which passed our mark. It missed on 3d metals on a site and in Ge. On 105 measured levels HSE06 was 13% of the gap off on average, which passed our mark. It missed on 3d metals on a site, on interstitials and in Ge. On 98 measured levels DD-RSH-CAM was 16% of the gap off on average, which passed our mark. It missed on 3d metals on a site, on interstitials, in Ge, on single acceptors, on interstitial hydrogen and on 3d metals. The tests of the method as it's run here weren't blind: the calculation, and our rules for which values count, were refined after results on those cases had been seen, though nothing was fitted to them. In earlier blind tests against measurement, all three passed our mark on hydrogen and missed it on single donors, and r²SCAN passed it on 3d metals and missed it on single acceptors. A level in the gap is never negative, so the tally of signs says nothing here."], "members": [{"member": "As2Te3 (C2/m)", "note": "None is counted, though there may be one, in each method."}, {"member": "As2Se3 (C2/m)", "note": "It is (0/−2) in r²SCAN+rVV10. None is counted, though there may be one, in DD-RSH-CAM. It isn't settled in HSE06.", "r²SCAN+rVV10": 0.95}, {"member": "As2Se3 (P2_1/c)", "note": "It is (0/−2) in r²SCAN+rVV10 and DD-RSH-CAM. None is counted, though there may be one, in HSE06.", "r²SCAN+rVV10": 1.92, "DD-RSH-CAM": 2.15}]}, {"quantity": "formation energy from the elements at 0 K, with the Fermi level in mid-gap, in eV", "methods_and_checks": ["The guest comes from its element at 0 K, and any atom that it replaces returns to its own, so no compound limits their chemical potentials. The Fermi level is in the middle of HSE06's gap, and each method has its own lowest charge there. The elements have r²SCAN's structures and magnetic orders in each method, but for weak moments and moves worth under 0.05 eV, and any change that r²SCAN found in a larger supercell is added in each. Unless it's noted otherwise, the r²SCAN and rev-vdW-DF2 values are VASP's, shifted by our DFT code's difference from it on single points in r²SCAN. The HSE06 value comes from the same code and supercells as its levels, with no dispersion forces. The rev-vdW-DF2 value comes from single points in VASP on r²SCAN's structures and spins, at each charge within 0.5 eV of the lowest in r²SCAN. HSE06's and rev-vdW-DF2's formation energies haven't been checked against measurements."], "members": [{"member": "As2Te3 (C2/m)", "r²SCAN+rVV10": -0.42, "HSE06": -0.6, "rev-vdW-DF2": -0.29}, {"member": "As2Se3 (C2/m)", "r²SCAN+rVV10": -1.11, "rev-vdW-DF2": -0.73}, {"member": "As2Se3 (P2_1/c)", "r²SCAN+rVV10": -0.67, "HSE06": -0.78, "rev-vdW-DF2": -0.48}], "agreement": {"margin": 0.1, "all methods": {"on_each_member's_sign": {"agree": 3, "disagree": 0}, "on_each_pair's_order": {"agree": 3, "disagree": 0}}, "rev-vdW-DF2 against r²SCAN+rVV10": {"on_each_member's_sign": {"agree": 3, "disagree": 0}, "on_each_pair's_order": {"agree": 3, "disagree": 0}, "mean_difference": 0.233, "mean_absolute_difference_as_percent_of_the_mean_size": 31.8, "mean_absolute_difference_in_changes_between_members_as_percent_of_their_mean_size": 36.2}, "HSE06 against r²SCAN+rVV10": {"on_each_member's_sign": {"agree": 2, "disagree": 0}, "on_each_pair's_order": {"agree": 1, "disagree": 0}, "mean_difference": -0.145, "mean_absolute_difference_as_percent_of_the_mean_size": 26.6, "mean_absolute_difference_in_changes_between_members_as_percent_of_their_mean_size": 28.0}}}]}